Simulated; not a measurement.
{"formula": "CuAu8In2", "space_group": "Immm", "property": "relaxed structure and formation energy", "method": {"name": "r²SCAN", "program": "dft", "known_error": "On alloys and other crystals with few anions or none in our tests, it missed measured formation enthalpies by 0.05 eV per atom and volumes by 1.5% on average. Its competing phases and elements may have used any of our builds. Put on one zero, their energies agreed within 0.13 meV per atom in nine of ten, but about one magnetic run in fifty ended in another state."}, "notes": ["The values with spin–orbit coupling rest on a further run, with no atom moved. All the others leave it out.", "The hull is built from a list of measured and predicted phases of these elements, in the same method. Most of those were relaxed by a learned potential and then loosely by DFT, which in a few left the potential's cell as it was.", "In our tests the cohesive energies of 22 transition metals missed by 0.4 eV per atom on average, and a compound carries its elements' errors in proportion.", "The states at the Fermi level are averaged over about 0.1 eV.", "A label such as Au1 counts that element's sites, in the structure's order.", "The formation energy is relative to fcc Cu, fcc Au and tetragonal In."], "caution": "Some of these results are doubtful; see the notes after them.", "structure": {"cell": {"a": 4.076, "b": 8.141, "c": 12.256}, "sites": [["Cu", "2a", 0, 0, 0], ["Au", "4h", 0, 0.272, 0.5], ["Au", "4j", 0.5, 0, 0.1776], ["Au", "8l", 0, 0.2486, 0.1586], ["In", "4i", 0, 0, 0.3566]], "relaxed_in": "r²SCAN", "before_relaxation": {"source": "a calculated one from the Alexandria database", "space_group": "Immm", "cell": {"a": 4.527, "b": 6.81, "c": 13.613}, "sites": [["Cu", "2a", 0, 0, 0], ["Au", "4h", 0, 0.2658, 0.5], ["Au", "4j", 0.5, 0, 0.182], ["Au", "8l", 0, 0.2697, 0.1339], ["In", "4i", 0, 0, 0.3214]]}}, "values": {"formation_energy_eV_per_atom": -0.101, "energy_above_hull_meV_per_atom": 14, "cohesive_energy_eV_per_atom": 3.38, "band_gap_eV": 0.0, "states_at_fermi_level_per_eV_per_atom": 0.31, "unenhanced_sommerfeld_coefficient_mJ_per_K2_per_mol_of_atoms": 0.73, "density_g_per_cm3": 15.26, "volume_Å3_per_atom": 18.48, "magnetic_order": "none", "formation_energy_with_spin_orbit_eV_per_atom": -0.106, "band_gap_with_spin_orbit_eV": 0.0, "states_at_fermi_level_with_spin_orbit_per_eV_per_atom": 0.33, "dimensions_of_bonding": 3, "is_polar": false, "nearest_neighbours_Å": {"Cu–Au": 2.76, "Au–Au": 2.82, "Au–In": 2.83}, "neighbours": {"Cu": "12 Au (4 at 2.76, 4 at 2.81 and 4 at 2.98 Å) [cuboctahedron]", "Au1": "2 Cu at 2.76 Å, 6 Au (4 at 2.82 and 2 at 2.86 Å) and 2 In at 2.83 Å", "Au2": "8 Au (2 at 2.86, 2 at 2.87 and 4 at 2.88 Å), 2 Cu at 2.98 Å and 2 In at 2.99 Å [cuboctahedron]", "Au3": "1 Cu at 2.81 Å, 7 Au at 2.82 to 3.03 Å and 3 In (2 at 2.89 and 1 at 3.16 Å)", "In": "10 Au at 2.83 to 3.16 Å and 1 In at 3.52 Å"}, "lowest_mixture_of_other_formulas": [{"formula": "Au10In3", "space_group": "P6_3/m", "share_of_atoms": 0.675, "formation_energy_eV_per_atom": -0.131, "structure_is_from": "the Materials Project"}, {"formula": "CuAu2", "space_group": "I4/mmm", "share_of_atoms": 0.273, "formation_energy_eV_per_atom": -0.046, "structure_is_from": "Alexandria"}, {"formula": "AuIn", "space_group": "Cmcm", "share_of_atoms": 0.052, "formation_energy_eV_per_atom": -0.28, "structure_is_from": "our own calculations"}], "energy_above_that_mixture_meV_per_atom": 14}, "notes_on_the_results": {"notes": ["DFT reaches this structure both by itself and after a learned potential has taken the relaxation's first steps. No distortion of lower symmetry was looked for, except any that an order of spins or orbitals brings, so the crystal may be unstable against one.", "The crystal's relaxation moved far from the starting structure.", "Another structure of this formula, one from Alexandria in space group C2/m, lies 5 meV per atom above the crystal, which counts as a tie, and its volume is about 4% smaller.", "No lower state came from starting with parallel spins."]}, "run_times": {"relaxation_and_ground_state": ["The learned potential PET-MAD, first guess at the structure, which DFT may not use (11 atoms): 11 s on 4 vCPUs (AMD EPYC).", "r²SCAN single point, 10 runs (11 atoms): from 15 s (144 k-points, light settings) to 53 s (480 k-points) on 4 vCPUs (Intel Xeon), summing to 5.0 min.", "r²SCAN relaxation, 4 runs (11 atoms): from 10 s (192 k-points, 5 steps) to 61 s (480 k-points, 11 steps) on 16 vCPUs (Intel Xeon), summing to 2.2 min.", "r²SCAN relaxation (11 atoms, 64 k-points, 8 steps): 49 s on 4 vCPUs (Intel Xeon).", "r²SCAN single point with band energies (11 atoms, 288 k-points, bands at 193 k-points): 27 s on 16 vCPUs (Intel Xeon).", "r²SCAN single point with density of states (11 atoms, 128 k-points, 1,024-point k-mesh for the density of states): 25 s on 16 vCPUs (Intel Xeon).", "r²SCAN+SOC single point with density of states (11 atoms, 128 k-points, 1,024-point k-mesh for the density of states): 63 s on 16 vCPUs (Intel Xeon).", "Together these used 89 vCPU-minutes."]}}